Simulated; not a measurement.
{"formula": "Ce6PuMg2", "space_group": "C2/m", "property": "plasma frequency and Fermi velocity", "method": {"name": "r²SCAN", "program": "The DFT code and BoltzTraP2 26.3.1", "known_error": "In our tests on 28 metals, its plasma frequencies missed the measured ones by 13% in the median and were mostly too high, most of all in the magnets Fe and FeSn, at 1.7 and 2.6 times the measured."}, "notes": ["BoltzTraP2 interpolated the bands from 1770 irreducible k-points. The sums over the Fermi surface are at 300 K, without spin–orbit coupling. The plasma frequency is Drude's, unscreened. All electrons are taken to have one mean free path λ, which isn't calculated. Correlations that make electrons heavier are left out.", "In reality an actinide's 5f bands are much changed by spin–orbit coupling and by correlation, which are left out, so these figures are only a rough guide wherever those bands reach the Fermi level.", "These are the figures of the magnetic order that is given, and can change much with that order.", "Where Ce's 4f states lie at the Fermi level, their correlation can make the real velocity and plasma frequency far lower.", "The remaining notes are on the crystal's structure and ground state.", "r²SCAN leaves the 4f electron of trivalent Ce at the Fermi level, which can make an insulator a metal. A partly filled 4f shell has several states in r²SCAN, and a calculation can end in one that is up to 0.1 eV per atom above the lowest.", "DFT can miss strong correlation in the 5f bands of plutonium, so the real states at the Fermi level may be quite different."], "caution": "The crystal's structure or ground state is in some doubt; see the notes after the results.", "structure": {"cell": {"a": 12.385, "b": 7.093, "c": 6.159, "beta": 111.75}, "sites": [["Ce", "4i", 0.1224, 0, 0.7649], ["Ce", "8j", 0.1261, 0.2462, 0.245], ["Pu", "2a", 0, 0, 0], ["Mg", "4i", 0.382, 0, 0.2701]], "relaxed_in": "r²SCAN", "starting_structure": "a calculated one from the Alexandria database"}, "values": {"plasma_frequency_eV": 1.49, "rms_fermi_velocity_1e5_m_per_s": 1.42, "resistivity_times_mean_free_path_1e-16_ohm_m2": 36.9, "lowest_plasma_frequency_eV": 1.36, "highest_plasma_frequency_eV": 1.59, "resistivity_times_mean_free_path_along_best_axis_1e-16_ohm_m2": 30.6, "resistivity_times_mean_free_path_along_worst_axis_1e-16_ohm_m2": 42.3, "spin_polarisation_of_current_percent": -40}, "ground_state": {"method": "r²SCAN", "program": "dft", "energy_above_hull_meV_per_atom": 0, "magnetic_order": "ferromagnetic", "kind_of_order_is_decided_in_this_method": false}, "notes_on_the_results": {"notes": ["The plasma frequency is 1.59 eV at 20° from the normal to the bc plane, 1.51 at 20° from c and 1.36 along b, with a root mean square of 1.49.", "The resistivity times λ is 30.6 × 10⁻¹⁶ Ω m² at 17° from [101], 40.0 at 22° from [10−1] and 42.3 along b, with a harmonic mean of 36.9.", "The mean plasma frequency is 0.82 eV for the majority spin and 1.25 eV for the minority spin, which add in squares. In these sums the two spins have 0.76 and 0.43 states per eV and atom, with root-mean-square velocities of 0.97 and 1.97 × 10⁵ m/s. With one relaxation time, the current's spin polarisation is 40%, in favour of the minority spin.", "The remaining notes are on the crystal's structure and ground state.", "The magnetic order is undecided, since the lowest states are too close to rank with confidence. DFT often gives a metal weak moments that the real one lacks, so this one's may not be real."]}, "run_times": {"this_property": ["r²SCAN single point with band energies, 9 runs (9 atoms, 384 k-points, spin-polarised): from 86 s (bands at 251 k-points) to 5.2 min (bands at 320 k-points) on 16 vCPUs, summing to 31 min.", "BoltzTraP2, band interpolation and Boltzmann transport, 4 runs (9 atoms, 26 bands): from 6 s (94 irreducible k-points) to 19 s (1,770 irreducible k-points) on 4 vCPUs, summing to 40 s.", "Together these used 8.4 vCPU-hours."]}}